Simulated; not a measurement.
{"step": "CCH2OH* → CCHOH* + H*", "face": "Ir(111)", "about": "Part of a network of reactions for the thermal atomic layer deposition of Ir on itself. The slab was cut from the crystal at rev-vdW-DF2's lattice (a = 3.859 Å), and is 11.1 Å thick, with its lowest 67% of atoms held. In rev-vdW-DF2's tests of this slab with Cl, CO and an adatom, a finer k-mesh than the energies' moved an energy of adsorption by up to 0.02 eV (1.0%), a wider cell (where the site was the same) by 0.05 eV (2.3%), and more held layers by 0.06 eV (2.9%), where the percentages are of those energies' mean size.", "method": "Plane-wave PAW DFT in our DFT code. rev-vdW-DF2 made the structures and vibrations, from starts that learned potentials proposed, and r²SCAN+rVV10, optB88-vdW and RPBE are single points on those structures. optB88-vdW is close kin to rev-vdW-DF2, so their agreement shows little, and RPBE has no dispersion, so it binds large fragments too weakly. A star marks what is adsorbed. Each fragment is alone in its cell on a clean face, where a film that grows is crowded and rough. Energies are electronic, with no zero-point energy unless they say so. The slab is Ir96, with its lowest 64 atoms held, in a cell of 1.03 nm² by 27.5 Å, with a dipole correction. Its k-mesh is 2×2 shifted for structures and 3×3 shifted for energies, which are extrapolated from a Gaussian smearing of 0.2 eV. Each energy had a search for lower electronic states. rev-vdW-DF2's also tested for a magnet, and the other methods have spin only where it found one. Wavenumbers are with the slab held still, so by the reduced mass the stretch of a bond to one of its atoms is too low, by up to about half where that atom is much the lighter. Reactants and products are each at their lowest found, and apart, from runs that aren't among those timed here. Atoms count as bonded within 1.22 times the sum of their covalent radii plus 0.1 Å, and hollows of different stacking aren't told apart.", "search": "The learned potential PET-MAD began 18 scans and 40 guesses with the bonds half made, and refined the lowest, which it also tried at 24 other places. Another learned potential climbed from 32 copies of the lowest tops. DFT tried 2 of the lowest paths, and a lower one may exist. Moves between sites and conformers are taken to be faster than the step. One calculator jumped between all these structures, which is the likely cause of any warning on its trajectory's energy.", "known_errors": ["Against 15 barriers of small molecules on Ru, Rh, Ir and NiAl, derived from measurements (three are those of functionals that match molecular beams, one of them RPBE), the mean absolute error was 0.41 eV (46% of the mean size) in rev-vdW-DF2, 0.50 (55%) in r²SCAN+rVV10, 0.35 (39%) in optB88-vdW and 0.16 (18%) in RPBE. On average rev-vdW-DF2 put the 7 from the gas 0.56 eV (77%) too low, the 5 splittings on the surface 0.29 eV (31%) too low and the 3 recombinations 0.28 eV (22%) too high. In rev-vdW-DF2, 29 differences between them of over 0.2 eV (0.87 on average) were 58% off, and 86% had the right sign. So rev-vdW-DF2 missed our pass mark (0.2 eV and 25%, with differences under 50% off and 85% right in sign). RPBE met it. Trends between faces are barely tested. No measured case had a halogen, a precursor or a large ligand, or was on Mo or a silicide.", "A random 162 steps were searched again on PET-MAD alone, about three times as hard and from another seed. In rev-vdW-DF2 its top was over 0.1 eV lower (about 14% of a typical barrier) in 24, and that much higher in 11. Only 10 of the lower ones were converged saddles that lead to the products, and those were at most 0.5 eV lower.", "As a test of the program alone, VASP made r²SCAN+rVV10 single points on the same structures for 1099 steps of smaller fragments without spin. Its barriers differed from our DFT code's by a mean 0.004 eV (0.6% of their mean size), and by at most 0.03."], "outcome": "The top is a saddle that was converged on DFT's forces, with a negative curvature along its mode. DFT relaxations from its two sides gave the structures before and after it. Those could stop at 0.05 eV/Å, so either may be a shelf and no true minimum.", "top_above_the_reactants_eV": {"rev-vdW-DF2": 0.49, "r²SCAN+rVV10": 0.43, "optB88-vdW": 0.58, "RPBE": 0.65, "range": "0.22 eV, 41% of their mean size (0.15 eV without RPBE)"}, "reaction_energy_eV": {"rev-vdW-DF2": -0.25, "r²SCAN+rVV10": -0.35, "optB88-vdW": -0.18, "RPBE": -0.08, "range": "0.27 eV, 126% of their mean size (0.17 eV without RPBE)", "signs": "agree"}, "rates": {"about": "By transition-state theory, at kT/h over the highest in free energy of the top and the two sides, with no tunnelling, diffusion or count of equivalent paths. Where two fragments meet, a constant is per site, and is to be multiplied by both coverages. The adsorbate's atoms vibrate harmonically on a rigid slab, with imaginary modes and those under 50 cm⁻¹ raised to that, which understates the entropy of what is loosely bound.", "°C": [200, 300, 400], "forward": {"rev-vdW-DF2_zero_point_change_to_the_top_eV": -0.12, "rev-vdW-DF2_prefactor_over_the_top_at_300_°C_per_s": "1.2e+12", "log10_rate_constant_per_s": {"rev-vdW-DF2": [8.1, 8.8, 9.3], "r²SCAN+rVV10": [8.8, 9.4, 9.8], "optB88-vdW": [7.1, 8.0, 8.6], "RPBE": [6.4, 7.4, 8.1], "range": [2.4, 2.0, 1.7], "range_without_RPBE": [1.7, 1.4, 1.2]}}, "backward": {"rev-vdW-DF2_zero_point_change_to_the_top_eV": -0.01, "rev-vdW-DF2_prefactor_over_the_top_at_300_°C_per_s": "2.8e+12", "log10_rate_constant_per_s": {"rev-vdW-DF2": [4.7, 6.1, 7.0], "r²SCAN+rVV10": [4.3, 5.7, 6.7], "optB88-vdW": [4.4, 5.8, 6.8], "RPBE": [4.8, 6.2, 7.1], "range": [0.5, 0.5, 0.4], "range_without_RPBE": [0.4, 0.4, 0.3]}}}, "in_rev-vdW-DF2": {"apart": {"CCH2OH*": "C to 3 Ir", "CCHOH*": "C to 3 Ir; C to 1 Ir", "H*": "H to 1 Ir"}, "along_the_path": {"before": {"eV_against_the_top_on_the_structures_mesh": -0.48, "parting_C2–H4_Å": 1.11, "bonded": "C to 3 Ir"}, "top": {"eV_against_the_top_on_the_structures_mesh": 0.0, "parting_C2–H4_Å": 1.33, "bonded": "C to 3 Ir; H to 1 Ir"}, "after": {"eV_against_the_top_on_the_structures_mesh": -0.54, "parting_C2–H4_Å": 2.82, "bonded": "C to 3 Ir; C to 1 Ir; H to 3 Ir"}}, "at_the_top": {"bonds_to_the_slab_Å": {"C1–Ir(s)": [1.98, 1.98, 2.11], "H4–Ir(s)": [1.8]}, "own_bonds_Å": {"C1–C2": 1.47, "C2–H3": 1.1, "C2–H4": 1.33, "C2–O5": 1.36, "O5–H6": 0.99}, "bader_charge_e": -0.19, "bader_charges_e": {"C1": -0.39, "C2": 0.59, "H3": 0.11, "H4": -0.0, "O5": -1.05, "H6": 0.55}, "work_function_eV": {"clean": 5.75, "with_it": 5.38}, "d_band_centre_of_the_bonded_atoms_when_clean_eV": -2.13, "largest_move_of_a_slab_atom_Å": 0.14, "wavenumbers_cm-1": "181i 103 154 282 316 466 491 512 686 854 1082 1154 1243 1281 1367 1592 3013 3405", "structure_Å": "C1 0.00 0.00 1.25; C2 -0.69 -0.49 2.45; H3 -1.17 0.27 3.09; H4 -1.81 -0.94 1.90; O5 -0.14 -1.49 3.18; H6 0.50 -1.97 2.60; Ir(s) -1.55 -0.87 0.12; Ir(s) 1.32 -0.88 0.08; Ir(s) -0.13 1.60 0.08"}}, "run_times": ["a search for a fragment's poses with the learned potential PET-MAD (102 atoms): 757 s on 16 vCPUs (AMD EPYC).", "a search for a step's saddles with the learned potential PET-MAD (102 atoms): 948 s on 16 vCPUs (AMD EPYC).", "rev-vdW-DF2 search for a saddle and its ends in our DFT code, with the learned potential PET-MAD choosing the steps (102 atoms): 1,344 s on 16 vCPUs (AMD EPYC).", "rev-vdW-DF2 relaxation of a slab in our DFT code (96 atoms): 58 s on 16 vCPUs (AMD EPYC).", "rev-vdW-DF2 single point on a slab in our DFT code, with a search for lower electronic states, 3 runs (96 to 102 atoms): 30 to 597 s each on 16 vCPUs (AMD EPYC).", "r²SCAN+rVV10 single point on a slab in our DFT code, with a search for lower electronic states, 2 runs (96 to 102 atoms): 206 to 305 s each on 16 vCPUs (AMD EPYC).", "optB88-vdW single point on a slab in our DFT code, with a search for lower electronic states, 2 runs (96 to 102 atoms): 52 to 108 s each on 16 vCPUs (AMD EPYC).", "RPBE single point on a slab in our DFT code, with a search for lower electronic states, 2 runs (96 to 102 atoms): 39 to 85 s each on 16 vCPUs (AMD EPYC).", "searches for saddles and their ends with a learned potential, and not DFT (102 atoms): 27 s on one shared H100.", "rev-vdW-DF2 force constants of an adsorbate by finite differences in our DFT code (102 atoms): 1,798 s on 16 vCPUs (Intel Xeon)."]}